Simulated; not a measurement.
{"material": "amorphous Be₀.₅Lu₀.₅O₁.₀₇N₀.₁₂ on GaN", "family": "amorphous insulators on GaN and silicon carbide", "design": {"channel": "GaN", "host": "Lu", "guest": "Be", "share": 0.5, "nitrogen": 0.1}, "what": "one periodic stack of amorphous Be₀.₅Lu₀.₅O₁.₀₇N₀.₁₂ and GaN(0001), with two interfaces", "formula": "Be28Ga120Lu28H18N128O67", "method": "Quenched from the melt with the learned potential PET-MAD, and partly relaxed in r²SCAN with the channel's inner planes held. The barriers use this stack's line-up, HSE06 edges for the channel, and dielectric-dependent PBE0 edges for the vibrating glass. The channel is two mirrored halves, whose backs are capped with hydrogen and face each other across a gap.", "check_against_measurements": {"summary": "Barriers for holes were compared with 18 photoemission values from three groups, mostly of simple oxides on GaN. A change of insulator within one group's values was 0.63 eV off, against 1.03 eV for predicting no change, but among the metal oxides alone it was hardly better than predicting no change. Barriers for electrons failed the same check (1.6 eV off, no better than no change), and oxynitrides, the interface's own dipole and the other properties are unchecked.", "properties": {"barrier for holes": {"bar": "missed, with an error in a change of 0.63 eV, where 0.5 was allowed and predicting no change gives 1.03", "least_change_taken_as_resolved": "0.65 eV"}}, "failed": {"barrier for electrons": "an error in a change of 1.63 eV, against a bar of 0.50 and 1.60 for predicting no change"}}, "known_limit": "Against 12 measured cases on GaN and SiC, ten of this method's conduction edges were within about 0.8 eV, as often high as low. MgO's was about 3 eV too low, and that of an oxide of Al and Ti 1.5 eV too high. So a change in the barrier for electrons between insulators was no better than predicting none.", "caveats": ["By our own rule, a cell is partly crystallised if its cations' strongest Bragg peak is over half a perfect crystal's. Glassy ones have 0.15 to 0.4 of it, and some lie between.", "The hybrid's gaps of these glasses can miss those of real films by about 2 eV either way. Silica's is 9.9 eV against a measured 8.9 (Afanas'ev and Stesmans, 2000), and MgO's barriers on GaN are 2.3 eV for holes and 0.1 for electrons, against a measured 1.2 and 2.8 (Supardan and colleagues, 2019)."], "quench_ps": 13.8, "partly_crystallised": false, "strongest_bragg_peak_of_the_cations": 0.252, "barriers_ev": {"electrons": 1.695, "holes": 0.534}, "r2scan_gap_at_one_k_point_ev": 1.729, "largest_force_left_ev_angstrom": 0.099, "structure_from_learned_potential": {"lattice_angstrom": [[9.567, 5.524, 0.0], [-9.567, 5.524, 0.0], [0.0, 0.0, 44.982]], "sites_fractional": [["Ga", 0.9968, 0.4931, 0.6241], ["Ga", 0.165, 0.8331, 0.6235], ["Ga", 0.0012, 0.0022, 0.6242], ["Ga", 0.1633, 0.3315, 0.6233], ["Ga", 0.3303, 0.6685, 0.6221], ["Ga", 0.3301, 0.165, 0.622], ["Ga", 0.4938, 0.4985, 0.6229], ["Ga", 0.6745, 0.8368, 0.6229], ["Ga", 0.5004, 0.0002, 0.624], ["Ga", 0.6614, 0.3309, 0.6236], ["Ga", 0.8282, 0.659, 0.6214], ["Ga", 0.8277, 0.1629, 0.6235], ["N", 0.1607, 0.664, 0.6094], ["N", 0.3337, 0.9992, 0.6094], ["N", 0.165, 0.1669, 0.6087], ["N", 0.3282, 0.4998, 0.6094], ["N", 0.5032, 0.8345, 0.6104], ["N", 0.4968, 0.334, 0.6093], ["N", 0.6614, 0.6652, 0.609], ["N", 0.8363, 0.0018, 0.6088], ["N", 0.6635, 0.1656, 0.6092], ["N", 0.8312, 0.4926, 0.6086], ["N", 0.9968, 0.8319, 0.6105], ["N", 0.9969, 0.328, 0.6093], ["Ga", 0.1651, 0.6659, 0.5659], ["Ga", 0.3338, 0.9999, 0.5659], ["Ga", 0.1661, 0.1667, 0.5656], ["Ga", 0.3324, 0.4996, 0.5658], ["Ga", 0.5009, 0.834, 0.5662], ["Ga", 0.5001, 0.3336, 0.5658], ["Ga", 0.6657, 0.6665, 0.5656], ["Ga", 0.8342, 0.0007, 0.5657], ["Ga", 0.6665, 0.1667, 0.5659], ["Ga", 0.8333, 0.4983, 0.5657], ["Ga", 0.9999, 0.8337, 0.5662], ["Ga", 0.9996, 0.3326, 0.566], ["N", 0.0, 0.5, 0.5518], ["N", 0.1667, 0.8333, 0.5518], ["N", 0.0, 0.0, 0.5518], ["N", 0.1667, 0.3333, 0.5518], ["N", 0.3333, 0.6667, 0.5518], ["N", 0.3333, 0.1667, 0.5518], ["N", 0.5, 0.5, 0.5518], ["N", 0.6667, 0.8333, 0.5518], ["N", 0.5, 0.0, 0.5518], ["N", 0.6667, 0.3333, 0.5518], ["N", 0.8333, 0.6667, 0.5518], ["N", 0.8333, 0.1667, 0.5518], ["Ga", 0.0, 0.5, 0.5083], ["Ga", 0.1667, 0.8333, 0.5083], ["Ga", 0.0, 0.0, 0.5083], ["Ga", 0.1667, 0.3333, 0.5083], ["Ga", 0.3333, 0.6667, 0.5083], ["Ga", 0.3333, 0.1667, 0.5083], ["Ga", 0.5, 0.5, 0.5083], ["Ga", 0.6667, 0.8333, 0.5083], ["Ga", 0.5, 0.0, 0.5083], ["Ga", 0.6667, 0.3333, 0.5083], ["Ga", 0.8333, 0.6667, 0.5083], ["Ga", 0.8333, 0.1667, 0.5083], ["N", 0.1667, 0.6667, 0.494], ["N", 0.3333, 1.0, 0.494], ["N", 0.1667, 0.1667, 0.494], ["N", 0.3333, 0.5, 0.494], ["N", 0.5, 0.8333, 0.494], ["N", 0.5, 0.3333, 0.494], ["N", 0.6667, 0.6667, 0.494], ["N", 0.8333, 1.0, 0.494], ["N", 0.6667, 0.1667, 0.494], ["N", 0.8333, 0.5, 0.494], ["N", 0.0, 0.8333, 0.494], ["N", 1.0, 0.3333, 0.494], ["Ga", 0.1667, 0.6667, 0.4505], ["Ga", 0.3333, 1.0, 0.4505], ["Ga", 0.1667, 0.1667, 0.4505], ["Ga", 0.3333, 0.5, 0.4505], ["Ga", 0.5, 0.8333, 0.4505], ["Ga", 0.5, 0.3333, 0.4505], ["Ga", 0.6667, 0.6667, 0.4505], ["Ga", 0.8333, 1.0, 0.4505], ["Ga", 0.6667, 0.1667, 0.4505], ["Ga", 0.8333, 0.5, 0.4505], ["Ga", 0.0, 0.8333, 0.4505], ["Ga", 1.0, 0.3333, 0.4505], ["N", 0.0, 0.5, 0.4363], ["N", 0.1667, 0.8333, 0.4363], ["N", 0.0, 0.0, 0.4363], ["N", 0.1667, 0.3333, 0.4363], ["N", 0.3333, 0.6667, 0.4363], ["N", 0.3333, 0.1667, 0.4363], ["N", 0.5, 0.5, 0.4363], ["N", 0.6667, 0.8333, 0.4363], ["N", 0.5, 0.0, 0.4363], ["N", 0.6667, 0.3333, 0.4363], ["N", 0.8333, 0.6667, 0.4363], ["N", 0.8333, 0.1667, 0.4363], ["Ga", 0.0, 0.5, 0.3928], ["Ga", 0.1667, 0.8333, 0.3928], ["Ga", 0.0, 0.0, 0.3928], ["Ga", 0.1667, 0.3333, 0.3928], ["Ga", 0.3333, 0.6667, 0.3928], ["Ga", 0.3333, 0.1667, 0.3928], ["Ga", 0.5, 0.5, 0.3928], ["Ga", 0.6667, 0.8333, 0.3928], ["Ga", 0.5, 0.0, 0.3928], ["Ga", 0.6667, 0.3333, 0.3928], ["Ga", 0.8333, 0.6667, 0.3928], ["Ga", 0.8333, 0.1667, 0.3928], ["N", 0.1667, 0.6667, 0.3786], ["N", 0.3333, 1.0, 0.3786], ["N", 0.1667, 0.1667, 0.3786], ["N", 0.3333, 0.5, 0.3786], ["N", 0.5, 0.8333, 0.3786], ["N", 0.5, 0.3333, 0.3786], ["N", 0.6667, 0.6667, 0.3786], ["N", 0.8333, 1.0, 0.3786], ["N", 0.6667, 0.1667, 0.3786], ["N", 0.8333, 0.5, 0.3786], ["N", 0.0, 0.8333, 0.3786], ["N", 1.0, 0.3333, 0.3786], ["H", 0.3333, 1.0, 0.3559], ["H", 0.1667, 0.1667, 0.3559], ["H", 0.3333, 0.5, 0.3559], ["H", 0.5, 0.8333, 0.3559], ["H", 0.6667, 0.6667, 0.3559], ["H", 0.6667, 0.1667, 0.3559], ["H", 0.8333, 0.5, 0.3559], ["H", 0.0, 0.8333, 0.3559], ["H", 1.0, 0.3333, 0.3559], ["Ga", 0.9939, 0.5026, 0.9992], ["Ga", 0.1639, 0.8295, 0.9975], ["Ga", 0.0096, 0.0059, 0.9973], ["Ga", 0.162, 0.3374, 0.9992], ["Ga", 0.3421, 0.6824, 0.9992], ["Ga", 0.3333, 0.1743, 0.9997], ["Ga", 0.4942, 0.5035, 0.0008], ["Ga", 0.674, 0.8347, 0.0021], ["Ga", 0.4978, 0.0064, 0.002], ["Ga", 0.6632, 0.3332, 0.0034], ["Ga", 0.8305, 0.6673, 0.0022], ["Ga", 0.8223, 0.1611, 0.9999], ["N", 0.1664, 0.6674, 0.0136], ["N", 0.3262, 0.0013, 0.0131], ["N", 0.1675, 0.1737, 0.0141], ["N", 0.3284, 0.5065, 0.0138], ["N", 0.5094, 0.8442, 0.0152], ["N", 0.4972, 0.3374, 0.0149], ["N", 0.6621, 0.6647, 0.0158], ["N", 0.8418, 0.0037, 0.0137], ["N", 0.6642, 0.1677, 0.0162], ["N", 0.8299, 0.501, 0.0156], ["N", 0.002, 0.8364, 0.0126], ["N", 0.9913, 0.3327, 0.0127], ["Ga", 0.1667, 0.6668, 0.0571], ["Ga", 0.3315, 0.9998, 0.0573], ["Ga", 0.1665, 0.1676, 0.0573], ["Ga", 0.3322, 0.5009, 0.0573], ["Ga", 0.5011, 0.8343, 0.0582], ["Ga", 0.4991, 0.3337, 0.0581], ["Ga", 0.6657, 0.666, 0.0586], ["Ga", 0.8355, 0.001, 0.0574], ["Ga", 0.6668, 0.1664, 0.0588], ["Ga", 0.8336, 0.5002, 0.0584], ["Ga", 0.0014, 0.8348, 0.057], ["Ga", 0.9988, 0.3334, 0.0569], ["N", 0.0, 0.5, 0.072], ["N", 0.1667, 0.8333, 0.072], ["N", 0.0, 0.0, 0.072], ["N", 0.1667, 0.3333, 0.072], ["N", 0.3333, 0.6667, 0.072], ["N", 0.3333, 0.1667, 0.072], ["N", 0.5, 0.5, 0.072], ["N", 0.6667, 0.8333, 0.072], ["N", 0.5, 0.0, 0.072], ["N", 0.6667, 0.3333, 0.072], ["N", 0.8333, 0.6667, 0.072], ["N", 0.8333, 0.1667, 0.072], ["Ga", 0.0, 0.5, 0.1155], ["Ga", 0.1667, 0.8333, 0.1155], ["Ga", 0.0, 0.0, 0.1155], ["Ga", 0.1667, 0.3333, 0.1155], ["Ga", 0.3333, 0.6667, 0.1155], ["Ga", 0.3333, 0.1667, 0.1155], ["Ga", 0.5, 0.5, 0.1155], ["Ga", 0.6667, 0.8333, 0.1155], ["Ga", 0.5, 0.0, 0.1155], ["Ga", 0.6667, 0.3333, 0.1155], ["Ga", 0.8333, 0.6667, 0.1155], ["Ga", 0.8333, 0.1667, 0.1155], ["N", 0.1667, 0.6667, 0.1297], ["N", 0.3333, 1.0, 0.1297], ["N", 0.1667, 0.1667, 0.1297], ["N", 0.3333, 0.5, 0.1297], ["N", 0.5, 0.8333, 0.1297], ["N", 0.5, 0.3333, 0.1297], ["N", 0.6667, 0.6667, 0.1297], ["N", 0.8333, 1.0, 0.1297], ["N", 0.6667, 0.1667, 0.1297], ["N", 0.8333, 0.5, 0.1297], ["N", 0.0, 0.8333, 0.1297], ["N", 1.0, 0.3333, 0.1297], ["Ga", 0.1667, 0.6667, 0.1732], ["Ga", 0.3333, 1.0, 0.1732], ["Ga", 0.1667, 0.1667, 0.1732], ["Ga", 0.3333, 0.5, 0.1732], ["Ga", 0.5, 0.8333, 0.1732], ["Ga", 0.5, 0.3333, 0.1732], ["Ga", 0.6667, 0.6667, 0.1732], ["Ga", 0.8333, 1.0, 0.1732], ["Ga", 0.6667, 0.1667, 0.1732], ["Ga", 0.8333, 0.5, 0.1732], ["Ga", 0.0, 0.8333, 0.1732], ["Ga", 1.0, 0.3333, 0.1732], ["N", 0.0, 0.5, 0.1874], ["N", 0.1667, 0.8333, 0.1874], ["N", 0.0, 0.0, 0.1874], ["N", 0.1667, 0.3333, 0.1874], ["N", 0.3333, 0.6667, 0.1874], ["N", 0.3333, 0.1667, 0.1874], ["N", 0.5, 0.5, 0.1874], ["N", 0.6667, 0.8333, 0.1874], ["N", 0.5, 0.0, 0.1874], ["N", 0.6667, 0.3333, 0.1874], ["N", 0.8333, 0.6667, 0.1874], ["N", 0.8333, 0.1667, 0.1874], ["Ga", 0.0, 0.5, 0.231], ["Ga", 0.1667, 0.8333, 0.231], ["Ga", 0.0, 0.0, 0.231], ["Ga", 0.1667, 0.3333, 0.231], ["Ga", 0.3333, 0.6667, 0.231], ["Ga", 0.3333, 0.1667, 0.231], ["Ga", 0.5, 0.5, 0.231], ["Ga", 0.6667, 0.8333, 0.231], ["Ga", 0.5, 0.0, 0.231], ["Ga", 0.6667, 0.3333, 0.231], ["Ga", 0.8333, 0.6667, 0.231], ["Ga", 0.8333, 0.1667, 0.231], ["N", 0.1667, 0.6667, 0.2452], ["N", 0.3333, 1.0, 0.2452], ["N", 0.1667, 0.1667, 0.2452], ["N", 0.3333, 0.5, 0.2452], ["N", 0.5, 0.8333, 0.2452], ["N", 0.5, 0.3333, 0.2452], ["N", 0.6667, 0.6667, 0.2452], ["N", 0.8333, 1.0, 0.2452], ["N", 0.6667, 0.1667, 0.2452], ["N", 0.8333, 0.5, 0.2452], ["N", 0.0, 0.8333, 0.2452], ["N", 1.0, 0.3333, 0.2452], ["H", 0.3333, 1.0, 0.2679], ["H", 0.1667, 0.1667, 0.2679], ["H", 0.3333, 0.5, 0.2679], ["H", 0.5, 0.8333, 0.2679], ["H", 0.6667, 0.6667, 0.2679], ["H", 0.6667, 0.1667, 0.2679], ["H", 0.8333, 0.5, 0.2679], ["H", 0.0, 0.8333, 0.2679], ["H", 1.0, 0.3333, 0.2679], ["O", 0.5301, 0.7375, 0.7112], ["O", 0.0011, 0.8355, 0.7834], ["O", 0.5149, 0.3529, 0.7623], ["O", 0.9693, 0.5309, 0.9596], ["Be", 0.3368, 0.8501, 0.9466], ["O", 0.9795, 0.4544, 0.6645], ["O", 0.1789, 0.8066, 0.955], ["O", 0.8199, 0.3169, 0.7181], ["N", 0.989, 0.6353, 0.721], ["O", 0.2088, 0.4095, 0.7812], ["O", 0.3771, 0.8939, 0.912], ["Lu", 0.5292, 0.357, 0.8113], ["Be", 0.0675, 0.7553, 0.8022], ["O", 0.143, 0.3438, 0.9579], ["Be", 0.7695, 0.2209, 0.8934], ["N", 0.214, 0.1951, 0.7133], ["Be", 0.3793, 0.4265, 0.8455], ["Lu", 0.3079, 0.5272, 0.6928], ["O", 0.4201, 0.5598, 0.8993], ["Be", 0.0991, 0.8497, 0.8566], ["Lu", 0.6555, 0.6539, 0.6866], ["Be", 0.1676, 0.1774, 0.6761], ["Lu", 0.899, 0.5841, 0.8548], ["O", 0.2486, 0.4305, 0.8553], ["Be", 0.6106, 0.1711, 0.9464], ["O", 0.6497, 0.4771, 0.7139], ["O", 0.9406, 0.8072, 0.8544], ["O", 0.2859, 0.8043, 0.7114], ["N", 0.027, 0.5969, 0.7987], ["O", 0.822, 0.2761, 0.773], ["O", 0.8604, 0.7873, 0.7016], ["O", 0.4661, 0.4946, 0.6648], ["Lu", 0.5765, 0.7466, 0.8048], ["O", 0.7004, 0.8262, 0.9611], ["N", 0.381, 0.7336, 0.9585], ["O", 0.2829, 0.9319, 0.7658], ["O", 0.7776, 0.1795, 0.8607], ["Be", 0.1696, 0.6573, 0.8813], ["Lu", 0.0109, 0.2511, 0.8646], ["Lu", 0.9404, 0.945, 0.8174], ["Lu", 0.9637, 0.2823, 0.6909], ["Lu", 0.624, 0.2273, 0.749], ["O", 0.0556, 0.0382, 0.9563], ["O", 0.0381, 0.1465, 0.7752], ["Be", 0.3324, 0.566, 0.8738], ["N", 0.0777, 0.9271, 0.7291], ["O", 0.7315, 0.8566, 0.8389], ["O", 0.2486, 0.0471, 0.9108], ["O", 0.322, 0.6827, 0.6631], ["Be", 0.2033, 0.0836, 0.9413], ["Lu", 0.3765, 0.007, 0.8106], ["O", 0.4194, 0.4752, 0.7279], ["O", 0.648, 0.3081, 0.9628], ["O", 0.409, 0.6586, 0.7648], ["Lu", 0.9726, 0.4857, 0.756], ["Lu", 0.7985, 0.8628, 0.8835], ["Be", 0.1328, 0.9032, 0.7602], ["Be", 0.9867, 0.4659, 0.8982], ["Be", 0.4445, 0.3507, 0.9463], ["Be", 0.577, 0.4902, 0.7433], ["Be", 0.7292, 0.7209, 0.946], ["Be", 0.2463, 0.1849, 0.8321], ["O", 0.6978, 0.6688, 0.9127], ["O", 0.5088, 0.0065, 0.6665], ["O", 0.6417, 0.6459, 0.7556], ["Be", 0.2406, 0.9032, 0.9053], ["O", 0.3034, 0.1634, 0.6629], ["O", 0.166, 0.866, 0.8261], ["O", 0.8038, 0.1399, 0.6643], ["O", 0.4669, 0.8676, 0.8037], ["Be", 0.5449, 0.5423, 0.9095], ["O", 0.9974, 0.3069, 0.8179], ["O", 0.7232, 0.4279, 0.833], ["N", 0.8868, 0.0344, 0.7163], ["O", 0.0235, 0.0288, 0.6656], ["O", 0.7758, 0.1163, 0.9592], ["Be", 0.8872, 0.9343, 0.6855], ["Be", 0.0959, 0.6463, 0.9431], ["Be", 0.2855, 0.7876, 0.6767], ["O", 0.526, 0.3905, 0.9154], ["O", 0.3188, 0.6915, 0.863], ["Be", 0.5059, 0.6427, 0.7406], ["O", 0.7253, 0.8547, 0.6641], ["Lu", 0.6544, 0.9628, 0.6935], ["O", 0.1427, 0.7902, 0.8827], ["Lu", 0.2754, 0.27, 0.7603], ["O", 0.6126, 0.0211, 0.7395], ["O", 0.8659, 0.5093, 0.8979], ["Lu", 0.4453, 0.3252, 0.6945], ["O", 0.7797, 0.6018, 0.6592], ["O", 0.4875, 0.5295, 0.8228], ["O", 0.4652, 0.4895, 0.9595], ["O", 0.5755, 0.188, 0.7968], ["O", 0.4791, 0.153, 0.7094], ["N", 0.0421, 0.5064, 0.8625], ["Lu", 0.4458, 0.191, 0.8904], ["Lu", 0.7808, 0.2794, 0.8205], ["Lu", 0.8274, 0.4829, 0.6896], ["O", 0.9275, 0.3034, 0.9067], ["Lu", 0.5894, 0.9106, 0.9411], ["O", 0.1429, 0.5872, 0.9154], ["Be", 0.1453, 0.6582, 0.7181], ["O", 0.3374, 0.2023, 0.958], ["O", 0.6327, 0.1869, 0.9112], ["Be", 0.2608, 0.5276, 0.7574], ["Lu", 0.4834, 0.9027, 0.8714], ["O", 0.161, 0.3222, 0.6661], ["O", 0.773, 0.908, 0.7815], ["Lu", 0.8298, 0.0949, 0.7581], ["O", 0.1942, 0.8457, 0.664], ["Be", 0.5505, 0.1541, 0.6788], ["Be", 0.0756, 0.2781, 0.7939], ["Lu", 0.7626, 0.4872, 0.9361], ["Lu", 0.4136, 0.8493, 0.7536], ["O", 0.8069, 0.661, 0.962], ["Be", 0.0578, 0.0644, 0.722], ["O", 0.3823, 0.287, 0.8519], ["O", 0.4448, 0.0602, 0.8559], ["Lu", 0.9666, 0.1666, 0.9369], ["O", 0.0929, 0.1277, 0.8389], ["O", 0.6222, 0.2993, 0.6645], ["O", 0.3067, 0.1769, 0.8012], ["O", 0.9496, 0.0712, 0.8952], ["N", 0.1636, 0.5222, 0.7291], ["O", 0.6374, 0.9006, 0.8973], ["Be", 0.9898, 0.7743, 0.7119], ["Lu", 0.2579, 0.9997, 0.7001], ["Lu", 0.1594, 0.5382, 0.8245], ["Lu", 0.2985, 0.5358, 0.9382], ["Lu", 0.8507, 0.8212, 0.7496], ["O", 0.4923, 0.0239, 0.9605]]}, "structure_after_r2scan": {"lattice_angstrom": [[9.567, 5.524, 0.0], [-9.567, 5.524, 0.0], [0.0, 0.0, 44.982]], "sites_fractional": [["Ga", 0.9991, 0.4953, 0.6244], ["Ga", 0.1668, 0.8356, 0.6231], ["Ga", 0.0033, 0.004, 0.6256], ["Ga", 0.1657, 0.3337, 0.6242], ["Ga", 0.3316, 0.6697, 0.6226], ["Ga", 0.3327, 0.1679, 0.6222], ["Ga", 0.4967, 0.5012, 0.6236], ["Ga", 0.6705, 0.8358, 0.6219], ["Ga", 0.5024, 0.0023, 0.6242], ["Ga", 0.664, 0.3328, 0.6238], ["Ga", 0.8306, 0.6618, 0.6216], ["Ga", 0.8299, 0.164, 0.623], ["N", 0.1627, 0.6658, 0.6094], ["N", 0.3362, 0.0024, 0.6093], ["N", 0.1662, 0.1686, 0.6092], ["N", 0.3304, 0.5014, 0.6098], ["N", 0.5012, 0.8357, 0.6096], ["N", 0.4994, 0.3366, 0.6094], ["N", 0.6633, 0.6653, 0.6087], ["N", 0.8379, 0.0017, 0.6091], ["N", 0.6656, 0.1674, 0.6091], ["N", 0.8332, 0.4948, 0.6089], ["N", 0.9988, 0.835, 0.6105], ["N", 0.9994, 0.3299, 0.6095], ["Ga", 0.1654, 0.6661, 0.5661], ["Ga", 0.3343, 0.0005, 0.566], ["Ga", 0.166, 0.1669, 0.5661], ["Ga", 0.3327, 0.4998, 0.5662], ["Ga", 0.5002, 0.8342, 0.566], ["Ga", 0.5004, 0.3341, 0.566], ["Ga", 0.6658, 0.6662, 0.5657], ["Ga", 0.8349, 0.0008, 0.566], ["Ga", 0.6665, 0.1669, 0.566], ["Ga", 0.8335, 0.4985, 0.5659], ["Ga", 0.0, 0.8343, 0.5665], ["Ga", 0.0001, 0.3329, 0.5662], ["N", 0.0, 0.5, 0.5518], ["N", 0.1667, 0.8333, 0.5518], ["N", 0.0, 0.0, 0.5518], ["N", 0.1667, 0.3333, 0.5518], ["N", 0.3333, 0.6667, 0.5518], ["N", 0.3333, 0.1667, 0.5518], ["N", 0.5, 0.5, 0.5518], ["N", 0.6667, 0.8333, 0.5518], ["N", 0.5, 0.0, 0.5518], ["N", 0.6667, 0.3333, 0.5518], ["N", 0.8333, 0.6667, 0.5518], ["N", 0.8333, 0.1667, 0.5518], ["Ga", 0.0, 0.5, 0.5083], ["Ga", 0.1667, 0.8333, 0.5083], ["Ga", 0.0, 0.0, 0.5083], ["Ga", 0.1667, 0.3333, 0.5083], ["Ga", 0.3333, 0.6667, 0.5083], ["Ga", 0.3333, 0.1667, 0.5083], ["Ga", 0.5, 0.5, 0.5083], ["Ga", 0.6667, 0.8333, 0.5083], ["Ga", 0.5, 0.0, 0.5083], ["Ga", 0.6667, 0.3333, 0.5083], ["Ga", 0.8333, 0.6667, 0.5083], ["Ga", 0.8333, 0.1667, 0.5083], ["N", 0.1667, 0.6667, 0.494], ["N", 0.3333, 1.0, 0.494], ["N", 0.1667, 0.1667, 0.494], ["N", 0.3333, 0.5, 0.494], ["N", 0.5, 0.8333, 0.494], ["N", 0.5, 0.3333, 0.494], ["N", 0.6667, 0.6667, 0.494], ["N", 0.8333, 1.0, 0.494], ["N", 0.6667, 0.1667, 0.494], ["N", 0.8333, 0.5, 0.494], ["N", 0.0, 0.8333, 0.494], ["N", 1.0, 0.3333, 0.494], ["Ga", 0.1667, 0.6667, 0.4505], ["Ga", 0.3333, 1.0, 0.4505], ["Ga", 0.1667, 0.1667, 0.4505], ["Ga", 0.3333, 0.5, 0.4505], ["Ga", 0.5, 0.8333, 0.4505], ["Ga", 0.5, 0.3333, 0.4505], ["Ga", 0.6667, 0.6667, 0.4505], ["Ga", 0.8333, 1.0, 0.4505], ["Ga", 0.6667, 0.1667, 0.4505], ["Ga", 0.8333, 0.5, 0.4505], ["Ga", 0.0, 0.8333, 0.4505], ["Ga", 1.0, 0.3333, 0.4505], ["N", 0.0, 0.5, 0.4363], ["N", 0.1667, 0.8333, 0.4363], ["N", 0.0, 0.0, 0.4363], ["N", 0.1667, 0.3333, 0.4363], ["N", 0.3333, 0.6667, 0.4363], ["N", 0.3333, 0.1667, 0.4363], ["N", 0.5, 0.5, 0.4363], ["N", 0.6667, 0.8333, 0.4363], ["N", 0.5, 0.0, 0.4363], ["N", 0.6667, 0.3333, 0.4363], ["N", 0.8333, 0.6667, 0.4363], ["N", 0.8333, 0.1667, 0.4363], ["Ga", 0.0, 0.5, 0.3928], ["Ga", 0.1667, 0.8333, 0.3928], ["Ga", 0.0, 0.0, 0.3928], ["Ga", 0.1667, 0.3333, 0.3928], ["Ga", 0.3333, 0.6667, 0.3928], ["Ga", 0.3333, 0.1667, 0.3928], ["Ga", 0.5, 0.5, 0.3928], ["Ga", 0.6667, 0.8333, 0.3928], ["Ga", 0.5, 0.0, 0.3928], ["Ga", 0.6667, 0.3333, 0.3928], ["Ga", 0.8333, 0.6667, 0.3928], ["Ga", 0.8333, 0.1667, 0.3928], ["N", 0.1667, 0.6667, 0.3786], ["N", 0.3333, 1.0, 0.3786], ["N", 0.1667, 0.1667, 0.3786], ["N", 0.3333, 0.5, 0.3786], ["N", 0.5, 0.8333, 0.3786], ["N", 0.5, 0.3333, 0.3786], ["N", 0.6667, 0.6667, 0.3786], ["N", 0.8333, 1.0, 0.3786], ["N", 0.6667, 0.1667, 0.3786], ["N", 0.8333, 0.5, 0.3786], ["N", 0.0, 0.8333, 0.3786], ["N", 1.0, 0.3333, 0.3786], ["H", 0.3333, 1.0, 0.3559], ["H", 0.1667, 0.1667, 0.3559], ["H", 0.3333, 0.5, 0.3559], ["H", 0.5, 0.8333, 0.3559], ["H", 0.6667, 0.6667, 0.3559], ["H", 0.6667, 0.1667, 0.3559], ["H", 0.8333, 0.5, 0.3559], ["H", 0.0, 0.8333, 0.3559], ["H", 1.0, 0.3333, 0.3559], ["Ga", 0.9964, 0.5003, 0.9996], ["Ga", 0.1664, 0.8253, 0.9972], ["Ga", 0.0124, 0.0017, 0.9977], ["Ga", 0.163, 0.3327, 0.9996], ["Ga", 0.3448, 0.6785, 0.9992], ["Ga", 0.3348, 0.1695, 0.9996], ["Ga", 0.4969, 0.4988, 0.0008], ["Ga", 0.675, 0.832, 0.0013], ["Ga", 0.4999, 0.0022, 0.0018], ["Ga", 0.6663, 0.3296, 0.003], ["Ga", 0.8325, 0.6645, 0.0028], ["Ga", 0.8237, 0.1592, 0.0001], ["N", 0.169, 0.6648, 0.0139], ["N", 0.3279, 0.9975, 0.0131], ["N", 0.1699, 0.1703, 0.0143], ["N", 0.3307, 0.5019, 0.0136], ["N", 0.5116, 0.8409, 0.0154], ["N", 0.4998, 0.3332, 0.0148], ["N", 0.6636, 0.6628, 0.0156], ["N", 0.8435, 0.0013, 0.0133], ["N", 0.6655, 0.1642, 0.0165], ["N", 0.8319, 0.4981, 0.0158], ["N", 0.0047, 0.833, 0.013], ["N", 0.9932, 0.33, 0.013], ["Ga", 0.1671, 0.6667, 0.0571], ["Ga", 0.3317, 0.9993, 0.0571], ["Ga", 0.167, 0.1673, 0.0574], ["Ga", 0.3325, 0.5005, 0.0572], ["Ga", 0.5015, 0.8341, 0.058], ["Ga", 0.4995, 0.3333, 0.0579], ["Ga", 0.6656, 0.6659, 0.0584], ["Ga", 0.8355, 0.0005, 0.0571], ["Ga", 0.6667, 0.166, 0.0588], ["Ga", 0.8336, 0.4997, 0.0584], ["Ga", 0.002, 0.8344, 0.057], ["Ga", 0.9989, 0.3331, 0.057], ["N", 0.0, 0.5, 0.072], ["N", 0.1667, 0.8333, 0.072], ["N", 0.0, 0.0, 0.072], ["N", 0.1667, 0.3333, 0.072], ["N", 0.3333, 0.6667, 0.072], ["N", 0.3333, 0.1667, 0.072], ["N", 0.5, 0.5, 0.072], ["N", 0.6667, 0.8333, 0.072], ["N", 0.5, 0.0, 0.072], ["N", 0.6667, 0.3333, 0.072], ["N", 0.8333, 0.6667, 0.072], ["N", 0.8333, 0.1667, 0.072], ["Ga", 0.0, 0.5, 0.1155], ["Ga", 0.1667, 0.8333, 0.1155], ["Ga", 0.0, 0.0, 0.1155], ["Ga", 0.1667, 0.3333, 0.1155], ["Ga", 0.3333, 0.6667, 0.1155], ["Ga", 0.3333, 0.1667, 0.1155], ["Ga", 0.5, 0.5, 0.1155], ["Ga", 0.6667, 0.8333, 0.1155], ["Ga", 0.5, 0.0, 0.1155], ["Ga", 0.6667, 0.3333, 0.1155], ["Ga", 0.8333, 0.6667, 0.1155], ["Ga", 0.8333, 0.1667, 0.1155], ["N", 0.1667, 0.6667, 0.1297], ["N", 0.3333, 1.0, 0.1297], ["N", 0.1667, 0.1667, 0.1297], ["N", 0.3333, 0.5, 0.1297], ["N", 0.5, 0.8333, 0.1297], ["N", 0.5, 0.3333, 0.1297], ["N", 0.6667, 0.6667, 0.1297], ["N", 0.8333, 1.0, 0.1297], ["N", 0.6667, 0.1667, 0.1297], ["N", 0.8333, 0.5, 0.1297], ["N", 0.0, 0.8333, 0.1297], ["N", 1.0, 0.3333, 0.1297], ["Ga", 0.1667, 0.6667, 0.1732], ["Ga", 0.3333, 1.0, 0.1732], ["Ga", 0.1667, 0.1667, 0.1732], ["Ga", 0.3333, 0.5, 0.1732], ["Ga", 0.5, 0.8333, 0.1732], ["Ga", 0.5, 0.3333, 0.1732], ["Ga", 0.6667, 0.6667, 0.1732], ["Ga", 0.8333, 1.0, 0.1732], ["Ga", 0.6667, 0.1667, 0.1732], ["Ga", 0.8333, 0.5, 0.1732], ["Ga", 0.0, 0.8333, 0.1732], ["Ga", 1.0, 0.3333, 0.1732], ["N", 0.0, 0.5, 0.1874], ["N", 0.1667, 0.8333, 0.1874], ["N", 0.0, 0.0, 0.1874], ["N", 0.1667, 0.3333, 0.1874], ["N", 0.3333, 0.6667, 0.1874], ["N", 0.3333, 0.1667, 0.1874], ["N", 0.5, 0.5, 0.1874], ["N", 0.6667, 0.8333, 0.1874], ["N", 0.5, 0.0, 0.1874], ["N", 0.6667, 0.3333, 0.1874], ["N", 0.8333, 0.6667, 0.1874], ["N", 0.8333, 0.1667, 0.1874], ["Ga", 0.0, 0.5, 0.231], ["Ga", 0.1667, 0.8333, 0.231], ["Ga", 0.0, 0.0, 0.231], ["Ga", 0.1667, 0.3333, 0.231], ["Ga", 0.3333, 0.6667, 0.231], ["Ga", 0.3333, 0.1667, 0.231], ["Ga", 0.5, 0.5, 0.231], ["Ga", 0.6667, 0.8333, 0.231], ["Ga", 0.5, 0.0, 0.231], ["Ga", 0.6667, 0.3333, 0.231], ["Ga", 0.8333, 0.6667, 0.231], ["Ga", 0.8333, 0.1667, 0.231], ["N", 0.1667, 0.6667, 0.2452], ["N", 0.3333, 1.0, 0.2452], ["N", 0.1667, 0.1667, 0.2452], ["N", 0.3333, 0.5, 0.2452], ["N", 0.5, 0.8333, 0.2452], ["N", 0.5, 0.3333, 0.2452], ["N", 0.6667, 0.6667, 0.2452], ["N", 0.8333, 1.0, 0.2452], ["N", 0.6667, 0.1667, 0.2452], ["N", 0.8333, 0.5, 0.2452], ["N", 0.0, 0.8333, 0.2452], ["N", 1.0, 0.3333, 0.2452], ["H", 0.3333, 1.0, 0.2679], ["H", 0.1667, 0.1667, 0.2679], ["H", 0.3333, 0.5, 0.2679], ["H", 0.5, 0.8333, 0.2679], ["H", 0.6667, 0.6667, 0.2679], ["H", 0.6667, 0.1667, 0.2679], ["H", 0.8333, 0.5, 0.2679], ["H", 0.0, 0.8333, 0.2679], ["H", 1.0, 0.3333, 0.2679], ["O", 0.5354, 0.7448, 0.7145], ["O", 0.0162, 0.8254, 0.7841], ["O", 0.5433, 0.3624, 0.7633], ["O", 0.9759, 0.5264, 0.9598], ["Be", 0.3453, 0.8452, 0.9473], ["O", 0.9865, 0.4604, 0.6647], ["O", 0.1855, 0.7988, 0.9549], ["O", 0.8257, 0.3227, 0.7171], ["N", 0.9998, 0.6481, 0.7229], ["O", 0.2282, 0.4152, 0.7824], ["O", 0.3881, 0.8842, 0.9122], ["Lu", 0.546, 0.3507, 0.8128], ["Be", 0.0928, 0.7566, 0.8032], ["O", 0.1444, 0.3326, 0.9583], ["Be", 0.7799, 0.2059, 0.8929], ["N", 0.2352, 0.2101, 0.7141], ["Be", 0.3918, 0.4116, 0.8466], ["Lu", 0.3195, 0.535, 0.6945], ["O", 0.4255, 0.541, 0.9003], ["Be", 0.1149, 0.8408, 0.8587], ["Lu", 0.6697, 0.669, 0.6871], ["Be", 0.183, 0.1913, 0.6776], ["Lu", 0.9169, 0.5729, 0.8554], ["O", 0.258, 0.4108, 0.8558], ["Be", 0.6441, 0.1637, 0.948], ["O", 0.6648, 0.4922, 0.7142], ["O", 0.9563, 0.7947, 0.858], ["O", 0.2925, 0.8169, 0.7099], ["N", 0.0502, 0.5966, 0.8011], ["O", 0.8398, 0.2848, 0.7722], ["O", 0.875, 0.8049, 0.7034], ["O", 0.4775, 0.504, 0.6656], ["Lu", 0.5944, 0.7418, 0.8071], ["O", 0.7041, 0.8231, 0.9602], ["N", 0.385, 0.7234, 0.9586], ["O", 0.2878, 0.9021, 0.7685], ["O", 0.7894, 0.1673, 0.8602], ["Be", 0.1789, 0.6375, 0.8822], ["Lu", 0.0205, 0.2355, 0.8638], ["Lu", 0.9609, 0.9244, 0.8208], ["Lu", 0.9668, 0.282, 0.6911], ["Lu", 0.6403, 0.2293, 0.7489], ["O", 0.0602, 0.0278, 0.9568], ["O", 0.0689, 0.1586, 0.767], ["Be", 0.3395, 0.5456, 0.8745], ["N", 0.0949, 0.9407, 0.7315], ["O", 0.7523, 0.8357, 0.8399], ["O", 0.2511, 0.0281, 0.9114], ["O", 0.3237, 0.6844, 0.6636], ["Be", 0.2068, 0.0692, 0.9414], ["Lu", 0.3963, 0.9971, 0.8114], ["O", 0.4352, 0.4848, 0.7305], ["O", 0.6601, 0.3013, 0.9626], ["O", 0.4281, 0.6685, 0.7686], ["Lu", 0.9912, 0.4982, 0.758], ["Lu", 0.808, 0.8465, 0.8849], ["Be", 0.1479, 0.8972, 0.7609], ["Be", 0.9937, 0.448, 0.8983], ["Be", 0.4529, 0.3384, 0.9466], ["Be", 0.5974, 0.4996, 0.7446], ["Be", 0.7303, 0.7116, 0.9466], ["Be", 0.2631, 0.1739, 0.8316], ["O", 0.7025, 0.6533, 0.9138], ["O", 0.5158, 0.0129, 0.6664], ["O", 0.6556, 0.6516, 0.7585], ["Be", 0.2491, 0.8865, 0.9061], ["O", 0.3168, 0.1769, 0.663], ["O", 0.1781, 0.8734, 0.8275], ["O", 0.8107, 0.1444, 0.6637], ["O", 0.4907, 0.8607, 0.8171], ["Be", 0.5508, 0.5256, 0.91], ["O", 0.0058, 0.2831, 0.8155], ["O", 0.7409, 0.4199, 0.8331], ["N", 0.9011, 0.055, 0.7168], ["O", 0.0401, 0.0381, 0.6669], ["O", 0.7735, 0.1182, 0.959], ["Be", 0.9343, 0.963, 0.693], ["Be", 0.105, 0.6366, 0.9431], ["Be", 0.29, 0.7945, 0.6757], ["O", 0.5344, 0.3757, 0.9159], ["O", 0.3226, 0.6687, 0.8644], ["Be", 0.5199, 0.6478, 0.7434], ["O", 0.6933, 0.8427, 0.6624], ["Lu", 0.6699, 0.9722, 0.6932], ["O", 0.1556, 0.772, 0.883], ["Lu", 0.3088, 0.2877, 0.7604], ["O", 0.6235, 0.0214, 0.7406], ["O", 0.8743, 0.4928, 0.8983], ["Lu", 0.4628, 0.3363, 0.6949], ["O", 0.7944, 0.6165, 0.6603], ["O", 0.5014, 0.5213, 0.8246], ["O", 0.4719, 0.4778, 0.9596], ["O", 0.5904, 0.1791, 0.7969], ["O", 0.4899, 0.1584, 0.7098], ["N", 0.0493, 0.483, 0.8628], ["Lu", 0.4564, 0.1695, 0.8931], ["Lu", 0.7958, 0.2702, 0.8205], ["Lu", 0.8418, 0.4955, 0.6907], ["O", 0.9367, 0.2872, 0.9067], ["Lu", 0.5881, 0.901, 0.9381], ["O", 0.1483, 0.5711, 0.9162], ["Be", 0.1562, 0.6719, 0.7193], ["O", 0.3406, 0.1913, 0.9579], ["O", 0.6462, 0.1669, 0.912], ["Be", 0.2799, 0.5394, 0.7602], ["Lu", 0.4913, 0.885, 0.8677], ["O", 0.1685, 0.3298, 0.6669], ["O", 0.7999, 0.9156, 0.784], ["Lu", 0.8414, 0.0965, 0.7598], ["O", 0.1989, 0.8526, 0.6633], ["Be", 0.559, 0.1603, 0.679], ["Be", 0.0943, 0.2746, 0.7908], ["Lu", 0.7718, 0.4828, 0.9361], ["Lu", 0.421, 0.8383, 0.7475], ["O", 0.8105, 0.6554, 0.9629], ["Be", 0.0824, 0.0954, 0.7317], ["O", 0.3978, 0.2745, 0.8522], ["O", 0.452, 0.0495, 0.8568], ["Lu", 0.9676, 0.1536, 0.9373], ["O", 0.1087, 0.117, 0.8381], ["O", 0.6307, 0.3066, 0.6648], ["O", 0.3254, 0.1756, 0.8002], ["O", 0.9566, 0.0571, 0.8957], ["N", 0.1908, 0.5508, 0.7322], ["O", 0.6405, 0.8797, 0.8952], ["Be", 0.0049, 0.7896, 0.7136], ["Lu", 0.2658, 0.0124, 0.6989], ["Lu", 0.1758, 0.5258, 0.8253], ["Lu", 0.3043, 0.524, 0.9387], ["Lu", 0.8663, 0.8199, 0.7526], ["O", 0.4977, 0.014, 0.9608]]}, "definitions": "The barrier for holes is the channel's valence edge less the insulator's, and that for electrons is the insulator's conduction edge less the channel's. By our own rule, the glass's valence edge passes over one filled level for every 20 anions, which in oxides usually puts it 0.2 to 0.7 eV under the highest, and with nitrogen can put it further. Its conduction edge passes over up to as many empty levels that are spread over fewer than ten atoms.", "run_times": ["r²SCAN and HSE06 on the channel's crystal (4 atoms): 11 s on 16 vCPUs (Intel Xeon).", "melt, quench and vibrations of the glass with PET-MAD, 6 runs (118 atoms): 2,245 to 2,839 s each on 4 vCPUs (AMD EPYC).", "r²SCAN relaxation of the glass in the DFT code, 6 runs (118 atoms): 145 to 430 s each on 16 vCPUs (AMD EPYC, Intel Xeon).", "levels of the glass in the DFT code, once with HSE06 and twice with dielectric-dependent PBE0, 6 runs (118 atoms): 361 to 1,123 s each on 16 vCPUs (AMD EPYC, Intel Xeon).", "melt and quench of the insulator on the channel with PET-MAD, 10 runs (299 atoms): 792 to 2,206 s each on 16 vCPUs (AMD EPYC, Intel Xeon).", "r²SCAN relaxation of the stack in the DFT code, 10 runs (389 atoms): 479 to 1,383 s each on 16 vCPUs (AMD EPYC, Intel Xeon)."]}